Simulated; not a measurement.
{"formula": "NaTcF6", "space_group": "R-3", "property": "magnetic ordering temperature, exchange couplings and magnons", "method": {"name": "r²SCAN fit to collinear orders' energies, with a classical Monte Carlo", "program": "The DFT code and UppASD 6.0.2", "known_error": "On insulators in our tests, it came within a quarter of the measured ordering temperature for 8 of 17, and was mostly too high."}, "notes": ["These values belong to the calculated collinear order, which may well not be the real one, and another order would have others.", "The couplings are from the energies of collinear orders, with the relaxed crystal held. 14 runs were made, in cells of up to 32 atoms. The k-meshes have 40 to 98 points.", "The Curie–Weiss temperature is much rougher than an ordering temperature, and can have the wrong sign where couplings compete.", "A coupling's neighbours are the number of such pairs that an atom of its first site has, on average.", "With the same couplings, quantum spins S would have mean-field and Curie–Weiss temperatures (S + 1)/S times as large as these classical ones.", "The remaining notes are on the crystal's structure and ground state.", "r²SCAN can choose the wrong magnetic order, or give one to a crystal that really has none."], "caution": "The crystal's structure or ground state is in some doubt; see the notes after the results.", "structure": {"cell": {"a": 5.259, "c": 14.827}, "sites": [["Na", "3a", 0, 0, 0], ["Tc", "3b", 0, 0, 0.5], ["F", "18f", 0.0167, 0.2956, 0.5748]], "relaxed_in": "r²SCAN", "starting_structure": "a calculated one from the Alexandria database"}, "values": {"curie_temperature_K": 5.6, "mean_field_temperature_K": 7.4, "curie_weiss_temperature_K": 7.4, "model_keeps_the_order": true, "magnon_bandwidth_meV": 3.2, "spin_wave_stiffness_meV_Å2": 8.8, "exchange_stiffness_pJ_per_m": 0.06, "mean_spins_with_what_they_induce_μB": {"Tc": 2.0}, "chief_couplings": [{"pair": "Tc–Tc", "distance_Å": 5.26, "neighbours": 6, "J_meV": 0.05}, {"pair": "Tc–Tc", "distance_Å": 5.8, "neighbours": 6, "J_meV": 0.27}, {"pair": "Tc–Tc", "distance_Å": 7.83, "neighbours": 6, "J_meV": 0.0}, {"pair": "Tc–Tc", "distance_Å": 9.11, "neighbours": 6, "J_meV": 0.0}]}, "ground_state": {"method": "r²SCAN", "program": "dft", "energy_above_hull_meV_per_atom": 0, "magnetic_order": "ferromagnetic", "kind_of_order_is_decided_in_this_method": false}, "notes_on_the_results": {"notes": ["They are fitted to E = −Σ J e·e over pairs of unit vectors, so a positive J favours parallel spins. There are 4 couplings, out to 9.1 Å, which take in those of longer bonds. The fit misses the energies by 0.00 meV per spin, where those energies span 1.6 meV per spin.", "All of one atom's couplings add up to: Tc +1.91 meV.", "In the model this order is stable against every small turn, so no spiral, canting or other order lies lower.", "The magnons are from linear spin-wave theory without anisotropy. Their stiffness is the geometric mean of three principal values that run from 5.9 to 20 meV Å².", "The remaining notes are on the crystal's structure and ground state.", "The magnetic order is undecided, since the lowest states are too close to rank with confidence.", "The gap depends on the order: in r²SCAN and on the same k-points, another state, with opposed spins and no net moment, has a gap that is 0.08 eV wider.", "Without a U, the gap in r²SCAN of a compound with moments on an open d shell can be several times too narrow."]}, "run_times": {"this_property": ["r²SCAN single point, 12 runs (spin-polarised): from 9 s (16 atoms, 90 k-points) to 63 s (32 atoms, 48 k-points) on 16 vCPUs, summing to 4.4 min.", "r²SCAN single point, 2 runs (16 atoms, 98 k-points, spin-polarised): 14 to 16 s each on 4 vCPUs (Intel Xeon).", "UppASD, classical Heisenberg Monte Carlo temperature scan with the model's ground state and spin waves (1 spin and 12 couplings per cell, supercells of some thousands of spins): 19 s on 16 vCPUs (Intel Xeon).", "Together these used 78 vCPU-minutes."]}}